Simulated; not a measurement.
{"subject": "Diffusion of one Sn adatom on graphene", "series": ["Adatoms on graphene, in which the adatom changes", "Sn adatoms on free-standing monolayers, in which the monolayer changes"], "substrate": "The cell has C₅₀ and one adatom, in 12.27 × 12.27 Å at 60°, and is 15.5 Å high. The sheet is free-standing, with no atom held, and its unstrained r²SCAN+rVV10 lattice constant is 2.455 Å. The clean slab was relaxed in each semilocal method, also from one random shake, which found nothing lower by over 0.02 eV.", "method": {"r²SCAN+rVV10": "Plane-wave PAW in the DFT code, with a cutoff of 450 eV (the middle of a smooth one), 4 × 4 k-points centred on Γ, Gaussian smearing of 0.05 eV extrapolated to zero, and a dipole correction. Spin is collinear, with a free moment. Each site and saddle is converged to 0.03 eV/Å on DFT's own forces, and each saddle's DFT curvature along its path is negative or nearly zero, unless a doubt says otherwise. Forces had an SCF tolerance of 1e-6 eV an atom, which is looser than the default. Each energy had the default, and the program's search for lower electronic states.", "rev-vdW-DF2": "Converged in the same way at its own lattice constant (+0.4%), with a cutoff of 420 eV. Its points began at r²SCAN+rVV10's, and it had no search of its own for other sites or paths.", "PBEsol": "Converged in the same way at its own lattice constant (+0.2%), with a cutoff of 420 eV. r²SCAN+rVV10's points didn't give its barriers, so it had a search of its own, from those paths.", "search": "The learned potential PET-MAD-S v1.6.0, corrected to this case's 17 r²SCAN+rVV10 points, proposed the structures. From 4 unlike places it found 1 site and traced 1 path between sites. Exchange with the surface's atoms isn't covered. Every energy here is DFT's, but which sites a saddle joins, and the stability of each point in other directions, rest on that corrected potential.", "left_out": "The energies have no zero-point or thermal part, and no spin–orbit coupling. The cell is neutral, and the surface has no defects but those named."}, "known_errors": ["Against 87 measured barriers on flat faces, mostly of metals, r²SCAN+rVV10's median error is 26% (0.08 eV), more often too high than too low, which misses our mark of 20%. Between cases that share an adatom or a substrate and differ by over 0.1 eV, it has the right order in 169 of 186 pairs, with a mean error of 47% of the mean difference. The measurements have errors too, and those of different laboratories sometimes differ severalfold. Only 9 of them aren't on metals (Ge(001), Si(001), TiO2(110), graphene), and there the median error is 31% (0.09 eV), or 26% in PBEsol.", "Against 26 measured adsorption energies of metal atoms, nearly all on metals, r²SCAN+rVV10's median error is 26% (0.53 eV; always guessing the measured median gives 15%), and it binds too strongly in 21. That misses our mark of 10%.", "A harder search from other starts, begun on another potential, was made for 10 random cases of this sort. It changed 1 of 8 barriers by over 0.03 eV (+0.03 eV), and 1 more had a value in only one of the searches. Rearranged structures are only met by chance, and it met one over 0.1 eV below the usual search's lowest in none of those cases. In one its lowest site was 0.4 eV (15%) higher.", "In 5 random cases on sheets, a wider cell changed barriers by a mean of 0.01 eV (2% of their mean size) and at most 0.02 eV, and adsorption energies by a mean of 0.03 eV (1% of their mean size) and at most 0.08 eV. In 1 case the larger cell gave no barrier."], "meanings": "An adsorption energy is from the clean slab and the free atom, and is negative where the atom binds. A barrier for hopping is the highest saddle on the lowest route that was found from the adatom's lowest site to a copy of it, less that site's energy. A structure counts as rearranged, and not as a site, if an atom of the slab has left its place, or if the adatom lies over 2 Å below where it would touch the slab from above (by covalent radii).", "energies_eV": {"barrier for hopping, in the easiest direction": {"r²SCAN+rVV10": 0.014, "rev-vdW-DF2": 0.005, "PBEsol": 0.006}, "adsorption energy": {"r²SCAN+rVV10": -0.46, "rev-vdW-DF2": -0.491, "PBEsol": -0.456}}, "agreement_between_methods": ["The barrier for hopping spans 0.009 eV among these 3 methods.", "The adsorption energy spans 0.035 eV among these 3 methods, or 7% of their mean size.", "They agree on the sign of each energy that more than one of them gives."], "rates_per_second": {"about": "At 25, 100, 250 and 400 °C, for crossing one copy of that saddle from the site that its barrier counts from, by transition-state theory with no tunnelling or recrossing. Every method takes r²SCAN+rVV10's prefactors, which treat the adatom alone, on a held slab, as a quantum harmonic oscillator. The prefactors haven't been checked against measurements, and an error of 0.1 eV in a barrier changes a rate 49-fold at 25 °C and 5.6-fold at 400 °C.", "hopping, in the easiest direction": {"prefactor": "4.1e11, 4.1e11, 4.1e11, 4.1e11 (from vibrations of 0.6, 0.6 and 1.7 THz at the site, and 0.9 and 1.6 THz across the saddle)", "note": "The barrier is under 3 kT from 25 °C in r²SCAN+rVV10, rev-vdW-DF2 and PBEsol. The motion is then no longer by separate hops, and the rate is only a scale.", "r²SCAN+rVV10": "2.4e11, 2.7e11, 3.0e11, 3.2e11", "rev-vdW-DF2": "3.4e11, 3.5e11, 3.7e11, 3.8e11", "PBEsol": "3.2e11, 3.4e11, 3.6e11, 3.7e11", "fastest_over_slowest": "1.4, 1.3, 1.2, 1.2"}}, "routes_in_r²SCAN+rVV10": {"barrier for hopping, in the easiest direction": "Routes of this height span the whole plane. On the corrected potential one of them has 2 moves, of 1.4 and 1.4 Å, and advances by (1.2, 2.1) Å."}, "sites_and_saddles_in_r²SCAN+rVV10": {"lowest site": {"place": "the site above C", "nearest_neighbours_A": "1 C at 2.78, 2 C at 3.14, 1 C at 3.15", "height_over_the_clean_slab's_outermost_atom_A": 2.84, "most_displaced_atom_of_the_slab": "C, by 0.06 Å", "adatom's_Bader_charge_e": 0.12, "adatom's_Hirshfeld_moment_muB": 1.62, "cell's_moment_muB": 2.0, "change_in_the_work_function_eV": -0.22, "atoms_around_the_adatom_A": "Sn 0.00 0.00 0.00; C 0.00 0.00 -2.78; C -1.23 -0.71 -2.80; C 1.24 -0.71 -2.80; C 0.00 1.43 -2.80; C -1.22 -2.13 -2.83; C -2.45 0.01 -2.83; C 1.23 -2.13 -2.83; C -1.23 2.13 -2.83; C 2.46 0.01 -2.83; C 1.24 2.13 -2.83; C 0.01 -2.83 -2.84; C -2.45 1.42 -2.84; C 2.46 1.42 -2.84"}, "saddle of the hop": {"energy_over_the_lowest_site_eV": 0.014, "place": "a bond's middle", "nearest_neighbours_A": "2 C at 2.85, 3 C at 3.37, 1 C at 3.38", "height_over_the_clean_slab's_outermost_atom_A": 2.82, "most_displaced_atom_of_the_slab": "C, by 0.06 Å", "adatom's_Bader_charge_e": 0.13, "adatom's_Hirshfeld_moment_muB": 1.6, "cell's_moment_muB": 1.98, "change_in_the_work_function_eV": -0.25, "adatom's_rough_share_of_the_motion_along_the_path": 0.97, "atoms_around_the_adatom_A": "Sn 0.00 0.00 0.00; C 0.01 -0.71 -2.76; C 0.01 0.72 -2.76; C -1.23 -1.42 -2.80; C -1.23 1.42 -2.80; C 1.24 -1.42 -2.80; C 1.24 1.42 -2.80; C -2.45 -0.71 -2.83; C -2.45 0.71 -2.83; C 2.47 -0.71 -2.83; C 2.47 0.71 -2.83; C -1.22 -2.83 -2.82; C -1.22 2.84 -2.81; C 1.24 -2.83 -2.81; C 1.24 2.84 -2.81"}}, "in_the_other_searches": {"PBEsol": {"lowest site": {"place": "a bond's middle", "nearest_neighbours_A": "1 C at 2.61, 1 C at 2.62", "size_of_the_adatom's_moment_muB": 1.27}, "saddle of the easiest hop": {"place": "the site above C", "nearest_neighbours_A": "1 C at 2.58, 1 C at 2.94, 1 C at 2.97, 1 C at 2.98", "size_of_the_adatom's_moment_muB": 1.36}}}, "clean_surface": {"work_function_eV": {"r²SCAN+rVV10": 4.27, "rev-vdW-DF2": 4.4, "PBEsol": 4.31}}, "free_atom": {"moment_muB": {"r²SCAN+rVV10": 2.0, "rev-vdW-DF2": 2.0, "PBEsol": 2.0}, "has_fractional_occupations_in": ["rev-vdW-DF2", "PBEsol"]}, "run_times": ["r²SCAN+rVV10 scan of a sheet's lattice constant in the DFT code (2 atoms): 6 s on 8 vCPUs (AMD EPYC).", "r²SCAN+rVV10 relaxation of a clean slab (50 atoms): 67 s on 16 vCPUs (AMD EPYC).", "search for sites and paths on the learned potential PET-MAD-S v1.6.0 (51 atoms): 47 s on 8 vCPUs (Intel Xeon).", "r²SCAN+rVV10 single points that steer the search in the DFT code, 5 runs (51 atoms): 62 to 8,251 s each on 16 vCPUs (AMD EPYC, Intel Xeon).", "search for sites and paths on the learned potential PET-MAD-S v1.6.0, corrected to the DFT points so far, 6 runs (51 atoms): 48 to 183 s each on 8 vCPUs (AMD EPYC, Intel Xeon).", "r²SCAN+rVV10 points that settle a minimum, and its search for lower states, in the DFT code (51 atoms): 431 s on 16 vCPUs (Intel Xeon).", "r²SCAN+rVV10 points that settle a saddle, and its search for lower states, in the DFT code (51 atoms): 543 s on 16 vCPUs (Intel Xeon).", "r²SCAN+rVV10 single point of a clean slab, with the search for lower states, in the DFT code (50 atoms): 53 s on 16 vCPUs (AMD EPYC).", "r²SCAN+rVV10 states of a free atom in the DFT code (1 atoms): 148 s on 8 vCPUs (AMD EPYC).", "r²SCAN+rVV10 single points for the adatom's vibrations in the DFT code, 2 runs (51 atoms): 203 to 243 s each on 16 vCPUs (Intel Xeon).", "rev-vdW-DF2 scan of a sheet's lattice constant in the DFT code (2 atoms): 8 s on 8 vCPUs (AMD EPYC).", "rev-vdW-DF2 relaxation of a clean slab, 2 runs (50 atoms): 6 to 47 s each on 16 vCPUs (AMD EPYC).", "rev-vdW-DF2 single point of a clean slab, with the search for lower states, in the DFT code (50 atoms): 43 s on 16 vCPUs (AMD EPYC).", "rev-vdW-DF2 states of a free atom in the DFT code (1 atoms): 54 s on 8 vCPUs (AMD EPYC).", "rev-vdW-DF2 points that settle a minimum, and its search for lower states, in the DFT code (51 atoms): 171 s on 16 vCPUs (Intel Xeon).", "rev-vdW-DF2 points that settle a saddle, and its search for lower states, in the DFT code (51 atoms): 325 s on 16 vCPUs (Intel Xeon 6975P-C).", "PBEsol scan of a sheet's lattice constant in the DFT code (2 atoms): 5 s on 8 vCPUs (AMD EPYC).", "PBEsol relaxation of a clean slab, 2 runs (50 atoms): 5 to 38 s each on 16 vCPUs (AMD EPYC).", "PBEsol single point of a clean slab, with the search for lower states, in the DFT code (50 atoms): 46 s on 16 vCPUs (AMD EPYC).", "PBEsol states of a free atom in the DFT code (1 atoms): 70 s on 8 vCPUs (AMD EPYC).", "PBEsol points that settle a minimum, and its search for lower states, in the DFT code, 2 runs (51 atoms): 161 to 248 s each on 16 vCPUs (AMD EPYC 9755, Intel Xeon).", "PBEsol points that settle a saddle, and its search for lower states, in the DFT code, 2 runs (51 atoms): 159 to 266 s each on 16 vCPUs (Intel Xeon, Intel Xeon 6975P-C).", "PBEsol single points that steer the search in the DFT code (51 atoms): 112 s on 16 vCPUs (Intel Xeon 6975P-C)."]}